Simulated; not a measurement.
{"property": "XPS core-level shifts at a defect", "host": "zinc-blende CdTe", "formula": "CdTe", "space_group": "F-43m", "defect": "Ge on a site of Cd", "symbol": "Ge_Cd(+2)", "charge": 2, "series": ["Core-level shifts of the host's atoms around a guest on a site of Cd in zinc-blende CdTe"], "method": "Every value is calculated by DFT, and not measured, in the plane-wave PAW program VASP 6.6.1. The cell has 216 sites, on a lattice from r²SCAN in our DFT code, with one mean-value k-point, a cutoff of 410 eV, a finer grid for the density than usual and the PAW files Cd, Ge_d_GW and Te_GW. The start is the lowest state of this charge in an earlier search of many sites, shapes and spins, in r²SCAN and HSE06. Its relaxation is in the meta-GGA r²SCAN, as a closed shell. That state's bonds, charges and core levels are used to choose at most three atoms, within 5.5 Å of the defect. On that structure, r²SCAN, the screened hybrid HSE06 and the GGA PBEsol give each one's binding energy as the difference of two total energies (ΔSCF), without and with a whole core hole. Its electron leaves the cell, the valence electrons relax, and the atoms and the other core electrons are held. The hole has no spin, and there is no spin–orbit coupling. Such an energy holds a constant of the PAW file, so only its shift is given, from a reference in the same supercell. Our own code aligns each cell with the perfect one by its far atoms' core levels, and takes out the potential of a charged defect's images, as Kumagai and Oba's point charges (Phys. Rev. B 89, 195205) in the crystal's calculated static permittivity. Bader charges are from critic2, with the smooth valence density summed in the whole density's basins, so they can differ from all-electron ones. The warm-ups start from neutral atoms' density, which in a charged cell draws a harmless warning from VASP's mixer (BRMIX).", "definitions": "A positive shift is to a higher binding energy. It's that between two peaks of one sample, with one Fermi level, in the limit of few defects. A defect that moves the Fermi level also moves all the peaks together, which isn't counted. A charged defect's own potential is counted, with no screening by free carriers or by a nearby defect of the other sign. The initial-state part is from the Kohn–Sham core level in the ground state, and the screening part is the rest, which is negative where the electrons screen the hole better than at the reference. The final state is the one that an SCF with a closed shell reached, and there are no satellites, widths or intensities. Few atoms lie beside a dilute defect, so a shift doesn't show that its peak could be seen. A small v is a vacancy.", "lab_check": "This method missed its lab check, whose mark was a mean miss of 25%. On 36 shifts of a host's atom with one or two known bonds changed, r²SCAN's mean miss was 0.63 eV, or 56% of the measured shifts' mean size (59% in HSE06 and 52% in PBEsol). Of the 34 that were measured at 0.3 eV or more, it gave 33 the right sign and 1 almost no shift, but it gave the smaller shift of Si–H in silicon the wrong sign. All are lines of O, C, Si, Ge or As, so no metal's line was checked, and none was measured at a lone defect in a bulk crystal. They are of the same bond at a surface, at an interface or in a film, where its strain, screening and charge differ. Our shift was too large in 13 of the 14 where our defect was charged (mostly O–H), and too small in 15 of the 22 where it was neutral. On 6 shifts between two forms of a guest, mostly in heavily doped or implanted samples, r²SCAN's mean miss was 2.55 eV (89%), with every sign right. Most of that miss is from two shifts in SiO₂ between forms of opposite charge, which it made about 2.5 times too large.", "known_error": "In our tests in r²SCAN, a cell about twice as large moved 35 shifts at 16 charged defects by a mean 0.02 eV (1.5% of their mean size) and at most 0.08, and 12 shifts at 6 neutral ones by a mean 0.04 eV (6%) and at most 0.15, at a deep defect in silicon. A cutoff of 600 eV with harder PAW files for the light elements moved 20 shifts by a mean 0.01 eV (0.7%). Like atoms' core levels in the perfect cells differ by up to 0.04 eV, and mostly by under 0.01, so a shift of under 0.1 eV means little. Searching 47 defects again, with three times the random moves, found a state that was over 0.1 eV lower at 5 of their 154 stable charges (3%), all in oxides.", "lines": [{"line": "Ge 2p", "atom": "Ge1", "which": "the defect's own Ge", "neighbours_in_r²SCAN": "4 Te at 2.66 Å", "Bader_charge_in_r²SCAN_e": 0.5, "against": "the line of Ge_Cd(0) in the same crystal", "no_value": {"r²SCAN": "With the core hole, a level was partly filled."}}, {"line": "Te 3d", "atom": "Te5", "which": "the Te whose bonds the defect changes most, or one of several such, which is on or near a site of its own, 2.7 Å from the nearest part of the defect", "neighbours_in_r²SCAN": "1 Ge at 2.66 Å and 3 Cd at 2.98 Å", "Bader_charge_in_r²SCAN_e": -0.45, "against": "the line of Te in the perfect crystal", "note": "With the hole the lowest empty level lies only 0.11 eV in r²SCAN and 0.04 eV in PBEsol above the highest filled one, at this k-point, and the far atoms feel only part of the charge that they do of a hole in the perfect crystal (70% in PBEsol). So some charge may have fallen towards that hole, or another final state may lie close by, and this shift is less sure.", "shift_eV": {"r²SCAN": 1.07, "HSE06": 1.14, "PBEsol": 0.95}, "agreement_between_methods": "The three methods agree on the sign. They span 0.19 eV, or 18% of their mean size.", "parts_in_r²SCAN_eV": {"initial_state": 1.22, "screening": -0.15}, "alignment_and_images_included_in_r²SCAN_eV": 0.37, "reference_sites_in_r²SCAN": [{"neighbours": "4 Cd at 2.84 Å", "Bader_charge_e": -0.6}]}, {"line": "Cd 3d", "atom": "Cd9", "which": "of the Cd at and around the defect, the one with the largest initial-state shift, which is on or near a site of its own, 4.7 Å from the nearest part of the defect", "neighbours_in_r²SCAN": "4 Te at 2.81 to 2.98 Å", "Bader_charge_in_r²SCAN_e": 0.6, "against": "the line of Cd in the perfect crystal", "shift_eV": {"r²SCAN": 0.57, "HSE06": 0.59, "PBEsol": 0.53}, "agreement_between_methods": "The three methods agree on the sign. They span 0.06 eV, or 11% of their mean size.", "parts_in_r²SCAN_eV": {"initial_state": 0.58, "screening": -0.01}, "alignment_and_images_included_in_r²SCAN_eV": 0.36, "reference_sites_in_r²SCAN": [{"neighbours": "4 Te at 2.84 Å", "Bader_charge_e": 0.6}]}], "structure_in_r²SCAN": {"shape": "One Ge lies on a 4-fold site of Cd, with 4 Te at 2.66 Å.", "largest_force_eV_per_Å": 0.02, "triplet_above_the_closed_shell_at_this_structure_and_k_point_eV": 0.87, "nearest_and_most_shifted_atoms": {"columns": "atom, x, y and z (Å from the defect's middle), Bader charge (e), and initial-state shift (eV; Cd 3d, Ge 2p and Te 3d) from its own site in the perfect crystal, or for one of the defect's own atoms from its reference", "rows": ["Ge1 0.000 0.000 0.000 +0.50 +1.78", "Te2 -1.531 -1.535 1.533 -0.45 +1.22", "Te3 1.533 -1.535 -1.532 -0.45 +1.22", "Te4 1.534 1.532 1.535 -0.45 +1.23", "Te5 -1.535 1.533 -1.534 -0.45 +1.22", "Cd6 0.088 3.299 -3.301 +0.60 +0.58", "Cd7 3.299 -0.091 3.301 +0.60 +0.58", "Cd8 3.299 -3.302 0.089 +0.60 +0.58", "Cd9 -3.302 3.299 0.089 +0.60 +0.58", "Cd10 0.088 -3.301 3.301 +0.60 +0.58", "Cd11 3.301 3.301 -0.090 +0.60 +0.58", "Cd12 3.301 0.089 -3.301 +0.60 +0.58", "Cd13 -0.092 3.300 3.303 +0.60 +0.58", "Cd14 -3.302 -0.090 -3.300 +0.60 +0.58", "Cd15 -3.302 0.087 3.302 +0.60 +0.58", "Cd16 -0.091 -3.304 -3.301 +0.60 +0.58"]}, "references": {"Ge_Cd(0)": "One Ge lies on a 4-fold site of Cd, with 4 Te at 2.89 to 2.90 Å."}, "primitive_cell_Å": ["3.2787 -3.2787 0.0000", "-3.2787 0.0000 -3.2787", "3.2787 3.2787 0.0000"], "supercell_matrix": [[-3, -6, -3], [-3, 0, 3], [-3, 0, -3]], "nearest_image_Å": 19.7}, "run_times": ["r²SCAN relaxation in VASP, with core levels and a triplet's single point, 2 runs (216 atoms): 2,929 to 3,619 s each on 16 vCPUs (AMD EPYC).", "r²SCAN relaxation of the perfect cell in VASP, with core levels (216 atoms): 2,088 s on 16 vCPUs (Intel Xeon).", "r²SCAN single point in VASP, and its Bader charges in critic2, 3 runs (216 atoms): 2,165 to 2,488 s each on 16 vCPUs (AMD EPYC, Intel Xeon).", "r²SCAN single points without a core hole and with each, in VASP, from a semilocal warm-up, 4 runs (216 atoms): 2,235 to 6,232 s each on 16 vCPUs (AMD EPYC, Intel Xeon).", "HSE06 single point without a core hole, in VASP, from a semilocal warm-up, 2 runs (216 atoms): 11,587 to 14,101 s each on 16 vCPUs (AMD EPYC).", "HSE06 single point with a core hole, in VASP, from a semilocal warm-up, 4 runs (216 atoms): 11,490 to 17,864 s each on 16 vCPUs (AMD EPYC, Intel Xeon).", "PBEsol single points without a core hole and with each, in VASP, from a semilocal warm-up, 3 runs (216 atoms): 1,357 to 3,473 s each on 16 vCPUs (AMD EPYC).", "PBEsol single point without a core hole, in VASP, from a semilocal warm-up (216 atoms): 773 s on 16 vCPUs (Intel Xeon)."]}